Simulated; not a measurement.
{"formula": "Ni6Zn2C", "space_group": "P4/mmm", "property": "magnetic moments under pressure", "method": {"name": "r²SCAN, from cells of slightly less and more volume with the shape and atoms relaxed, at 0 K", "program": "dft", "known_error": "In our tests of r²SCAN on three strongly magnetic metals, the net moment's fall with pressure was within 12% of the measured one in two of them, but three times too small in YFe₂, and in 29 crystals whose d ln m/d ln V was 1 or more, another meta-GGA found no magnetic order in half, and typically differed by a factor of two in the rest."}, "caution": "The crystal's structure or ground state is in some doubt; see the notes after the results.", "structure": {"cell": {"a": 3.709, "c": 6.942}, "sites": [["Ni", "2e", 0, 0.5, 0.5], ["Ni", "2f", 0, 0.5, 0], ["Ni", "2g", 0, 0, 0.2649], ["Zn", "2h", 0.5, 0.5, 0.2621], ["C", "1a", 0, 0, 0]], "relaxed_in": "r²SCAN", "starting_structure": "a calculated one from the Alexandria database"}, "values": {"log_moment_slope_with_log_volume": 4.95, "hydrostatic_bulk_modulus_GPa": 200}, "ground_state": {"method": "r²SCAN", "program": "dft", "energy_above_hull_meV_per_atom": 63, "magnetic_order": "antiferromagnetic", "kind_of_order_is_decided_in_this_method": false}, "notes_on_the_results": {"notes": ["With 2% less and more volume (steps of 0.02 in ln V), and the shape and atoms relaxed, in the same magnetic order, the pressure changes by +4.19 and −3.80 GPa, which is a bulk modulus of 200 GPa. Each 1% of volume changes a by 0.28% and c by 0.43%.", "The integral of the spin density's size, which is 0.08 μB per atom, changes by −10.00% when squeezed and by +9.81% when stretched, so d ln m/d ln V is 4.95.", "The remaining notes are on the crystal's structure and ground state.", "The crystal lies 63 meV per atom above another structure of this formula, one built by analogy with a form of Ni₆Zn₂N, in space group Fm-3m.", "The magnetic order is undecided, since the lowest states are too close to rank with confidence. Only some starts reach its moments, and DFT often gives such a metal moments that the real one lacks, so this one's may not be real."]}, "run_times": {"this_property": ["r²SCAN relaxation in a fixed cell, 7 runs (18 atoms, 484 k-points, spin-polarised): from 31 s to 72 s (both of those: 3 steps) on 16 vCPUs, summing to 5.3 min."]}}